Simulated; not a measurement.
{"formula": "V3Ru4Si", "space_group": "R-3m", "property": "electric field gradients and quadrupole couplings", "method": {"name": "r²SCAN", "program": "dft", "known_error": "In our tests on 74 crystals, none a known magnet or with a U, 83 quadrupole couplings lay typically 10% from the measured ones, but small ones can be far off, and in four salts with nearly degenerate d orbitals Fe's Mössbauer splittings were mostly 1.6 to 3 times too large."}, "notes": ["The gradients are for atoms at rest. Vzz is the tensor's principal value of largest size. A coupling is the size of eQVzz/h, for the isotope's tabulated quadrupole moment Q (Stone, IAEA, INDC(NDS)-0833, 2021). A site's number counts its element's sites in the structure's order.", "The gradients are those of the magnetic state, whose order, uneven filling of the orbitals or slight distortion can give a site a gradient or an asymmetry that the structure's symmetry forbids. Where it makes a site's atoms differ, the largest is given. An NQR line leaves out the hyperfine field of that order, which would split it.", "The remaining notes are on the crystal's structure and ground state.", "r²SCAN can give a metal moments that are too large, or that the real one lacks, and can choose the wrong order."], "caution": "Some of these results are doubtful; see the notes after them.", "values": {"sites": {"V1": {"Vzz_1e21_V_per_m2": 0.89, "asymmetry": 0.0, "Vzz_axis": "along c (towards a neighbouring Ru)", "isotope": "51V", "quadrupole_coupling_size_MHz": 1.12, "highest_NQR_line_MHz": 0.24}, "V2": {"Vzz_1e21_V_per_m2": 0.51, "asymmetry": 0.0, "Vzz_axis": "along c (towards a neighbouring Ru)", "isotope": "51V", "quadrupole_coupling_size_MHz": 0.642, "highest_NQR_line_MHz": 0.138}, "Ru1": {"Vzz_1e21_V_per_m2": -0.26, "asymmetry": 0.0, "isotope": "101Ru", "quadrupole_coupling_size_MHz": 2.86, "highest_NQR_line_MHz": 0.857}, "Ru2": {"Vzz_1e21_V_per_m2": -0.77, "asymmetry": 0.0, "isotope": "101Ru", "quadrupole_coupling_size_MHz": 8.57, "highest_NQR_line_MHz": 2.57}, "Si": {"Vzz_1e21_V_per_m2": -0.46, "asymmetry": 0.0}}}, "structure": {"cell": {"a": 4.181, "c": 20.723}, "sites": [["V", "3a", 0, 0, 0], ["V", "6c", 0, 0, 0.2524], ["Ru", "6c", 0, 0, 0.1272], ["Ru", "6c", 0, 0, 0.3793], ["Si", "3b", 0, 0, 0.5]], "relaxed_in": "r²SCAN", "starting_structure": "a calculated one from the Alexandria database"}, "ground_state": {"method": "r²SCAN", "program": "dft", "energy_above_hull_meV_per_atom": 0, "magnetic_order": "ferromagnetic"}, "notes_on_the_results": {"notes": ["By Löwdin's projections, V1's d orbitals hold 3.79 electrons, and dxy + dx²−y² − (dxz + dyz)/2 − dz² is +0.07, with z along the axis of Vzz; V2's d orbitals hold 3.81 electrons, and dxy + dx²−y² − (dxz + dyz)/2 − dz² is 0.00, with z along the axis of Vzz. These counts move charge from anions to cations, so they compare only between sites with like neighbours, and to about 0.03 electron. A positive imbalance makes Vzz more positive, but uneven p orbitals, which aren't counted, often outweigh it.", "At Ru1, Ru2 and Si, a coarser mesh of k-points may change the gradient by up to a quarter, or by 0.04 × 10²¹ V/m² where it is small."]}, "run_times": {"this_property": ["r²SCAN single point with electric field gradients, 2 runs (8 atoms, spin-polarised): 23 s (2,025 k-points) and 60 s (4,000 k-points) on 16 vCPUs (AMD EPYC).", "r²SCAN single point (8 atoms, 864 k-points, spin-polarised): 70 s on 4 vCPUs (AMD EPYC).", "Together these used 27 vCPU-minutes."]}}